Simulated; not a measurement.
{"formula": "K2GaB5O10·4H2O", "space_group": "C222_1", "property": "effective masses", "method": {"name": "r²SCAN without spin–orbit coupling or phonons, as the bare bands' conductivity masses, averaged over each edge's carriers at 300 K", "program": "The DFT code and BoltzTraP2 26.3.1", "known_error": "We have no test on bands as narrow as its holes', whose masses depend strongly on the functional, and whose real carriers often hop as small polarons, while in our tests the electrons' masses of 12 semiconductors were 8% off HSE06's."}, "notes": ["A carrier's mass is the harmonic mean over directions.", "The distance to the next band is the least at one k-point, among the states within 0.1 eV of the edge.", "The remaining notes are on the crystal's structure and ground state.", "The gap in r²SCAN is typically 20 to 30% too narrow, by our tests."], "caution": "Some of these results are doubtful; see the notes after them.", "values": {"electron_mass_mₑ": 0.59, "electron_masses_by_direction_mₑ": {"along b": 0.56, "along a": 0.58, "along c": 0.62}, "electron_density_of_states_mass_mₑ": 0.58, "effective_density_of_conduction_states_at_300_K_per_cm3": 1.1e+19, "conduction_bottom_at": "Γ", "distance_to_the_next_conduction_band_eV": 0.51, "hole_mass_mₑ": 8.4, "hole_masses_by_direction_mₑ": {"along c": 3.6, "along b": 21, "along a": 31}, "hole_density_of_states_mass_mₑ": 9.4, "effective_density_of_valence_states_at_300_K_per_cm3": 7.3e+20, "valence_top_at": "Γ", "distance_to_the_next_valence_band_eV": 0.0}, "structure": {"cell": {"a": 10.055, "b": 9.466, "c": 13.74}, "sites": [["K", "8c", 0.2284, 0.1633, 0.3908], ["Ga", "4b", 0, 0.8777, 0.25], ["H", "8c", -0.012, 0.0621, 0.5363], ["H", "8c", 0.0434, 0.4049, 0.2031], ["H", "8c", 0.055, 0.3721, 0.0417], ["H", "8c", 0.159, 0.2992, 0.1097], ["B", "4a", 0.314, 0, 0], ["B", "8c", 0.0949, 0.3199, 0.6155], ["B", "8c", 0.2261, 0.0265, 0.1696], ["O", "4a", 0.9534, 0, 0], ["O", "4b", 0, 0.3442, 0.25], ["O", "8c", -0.0008, 0.2257, 0.6372], ["O", "8c", 0.0988, 0.3795, 0.5249], ["O", "8c", 0.14, 0.386, 0.0756], ["O", "8c", 0.147, 0.0096, 0.7556], ["O", "8c", 0.1901, 0.3566, 0.6848], ["O", "8c", 0.2307, 0.0414, 0.9177]], "relaxed_in": "r²SCAN", "starting_structure": "a measured one from the Crystallography Open Database"}, "ground_state": {"method": "r²SCAN", "program": "dft", "energy_above_hull_meV_per_atom": 20, "magnetic_order": "none"}, "notes_on_the_results": {"notes": ["A check of the slopes at some points suggests that the interpolation makes the holes about 10% too light.", "The remaining notes are on the crystal's structure and ground state.", "The crystal's relaxation moved far from the starting structure.", "Its cell's b ends 9% shorter than in the measured structure from which it began, which is beyond the usual error."]}, "run_times": {"this_property": ["r²SCAN single point with band energies, 7 runs (60 atoms, 16 k-points): from 12 s (bands at 1 k-point) to 4.5 min (bands at 320 k-points) on 16 vCPUs, summing to 11 min.", "BoltzTraP2, band interpolation and Boltzmann transport (60 atoms, 9 bands, 321 irreducible k-points): 10 s on 4 vCPUs (AMD EPYC).", "Together these used 3.0 vCPU-hours."]}}